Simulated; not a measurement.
{"formula": "RhAu2Bi8", "space_group": "C2/m", "property": "Bader charges", "method": {"name": "r²SCAN+rVV10, with Bader's analysis of the density", "program": "our DFT code", "known_error": "In our tests on over 100 crystals, our DFT code's and VASP's mean charges of an element differed by 0.01 e in the median, and by about 0.3 e at most, in perchlorates, where our DFT code's match a calculation with all the electrons."}, "notes": ["Sites are numbered by element in the order of the structure's list, and are given only where an element's atoms differ by 0.05 e or more.", "A Bader charge is not an oxidation state: in a salt it's usually smaller, and in an alloy it also counts how the atoms share the space.", "Our own script averages the atoms' charges, and gives any maximum of the density on a bond between two like atoms of a non-metal or metalloid to those atoms.", "Electrons between the atoms, as in an electride, count as an atom's unless the density has a maximum there.", "The values leave out spin–orbit coupling."], "values": {"mean_charges_e": {"Rh": -0.54, "Au": -0.54, "Bi": 0.2}, "charges_of_unlike_sites_e": {"Bi1": 0.15, "Bi2": 0.07, "Bi3": 0.29}, "mean_basin_volumes_Å3": {"Rh": 19.8, "Au": 25.5, "Bi": 30.6}}, "structure": {"cell": {"a": 10.306, "b": 8.99, "c": 6.893, "beta": 98.6}, "sites": [["Rh", "2a", 0, 0, 0], ["Au", "4i", 0.1407, 0, 0.4148], ["Bi", "4i", 0.271, 0, 0.0696], ["Bi", "4i", 0.3777, 0, 0.6704], ["Bi", "8j", 0.0706, 0.2105, 0.7419]], "relaxed_in": "r²SCAN+rVV10", "starting_structure": "a calculated one from the Alexandria database"}, "ground_state": {"method": "r²SCAN+rVV10", "program": "our DFT code", "energy_above_hull_meV_per_atom": 108, "magnetic_order": "none"}, "notes_on_the_results": {"notes": ["The remaining notes are on the crystal's structure and ground state.", "Spin–orbit coupling takes the ground state's density of states at the Fermi level from 0.47 to 0.58 per eV per atom."]}, "run_times": {"this_property": ["Our DFT code, r²SCAN+rVV10 single point with Bader charges (11 atoms, 288 k-points): 22 s on 16 vCPUs (AMD EPYC)."]}}